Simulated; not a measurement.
{"formula": "Sb3Te", "space_group": "R-3m", "property": "relaxed structure and formation energy", "method": {"name": "r²SCAN+rVV10", "program": "dft"}, "notes": ["A learned potential took the relaxation's first steps, and DFT finished it. No distortion of lower symmetry was looked for, except any that an order of spins or orbitals brings, so the crystal may be unstable against one.", "The values with spin–orbit coupling rest on a further run, with no atom moved. All the others leave it out.", "The hull is built from a list of measured and predicted phases of these elements, in the same method. Most of those were relaxed by a learned potential and then loosely by DFT, which in a few left the potential's cell as it was.", "The states at the Fermi level are averaged over about 0.1 eV.", "A label such as Sb1 counts that element's sites, in the structure's order.", "The formation energy is relative to rhombohedral Sb and trigonal Te.", "Our list of phases has no other structure of this formula, so none was compared."], "structure": {"cell": {"a": 4.377, "c": 21.591}, "sites": [["Sb", "3a", 0, 0, 0], ["Sb", "6c", 0, 0, 0.2534], ["Te", "3b", 0, 0, 0.5]], "relaxed_in": "r²SCAN+rVV10", "before_relaxation": {"source": "a calculated one from the Alexandria database", "space_group": "R-3m", "cell": {"a": 4.364, "c": 22.414}, "sites": [["Sb", "3a", 0, 0, 0], ["Sb", "6c", 0, 0, 0.2533], ["Te", "3b", 0, 0, 0.5]]}}, "values": {"formation_energy_eV_per_atom": 0.029, "energy_above_hull_meV_per_atom": 83, "cohesive_energy_eV_per_atom": 2.69, "band_gap_eV": 0.0, "states_at_fermi_level_per_eV_per_atom": 0.58, "unenhanced_sommerfeld_coefficient_mJ_per_K2_per_mol_of_atoms": 1.36, "density_g_per_cm3": 6.85, "volume_Å3_per_atom": 29.85, "magnetic_order": "none", "formation_energy_with_spin_orbit_eV_per_atom": 0.029, "band_gap_with_spin_orbit_eV": 0.0, "states_at_fermi_level_with_spin_orbit_per_eV_per_atom": 0.55, "dimensions_of_bonding": 3, "is_polar": false, "nearest_neighbours_Å": {"Sb–Sb": 3.06, "Sb–Te": 3.15}, "neighbours": {"Sb1": "6 Sb at 3.06 Å [octahedron]", "Sb2": "3 Sb at 3.06 Å and 3 Te at 3.15 Å", "Te": "6 Sb at 3.15 Å [TeSb₆ octahedron]"}, "lowest_mixture_of_other_formulas": [{"formula": "Sb", "share_of_atoms": 0.528}, {"formula": "Sb8Te9", "space_group": "R-3m", "share_of_atoms": 0.472, "formation_energy_eV_per_atom": -0.115}], "energy_above_that_mixture_meV_per_atom": 83}, "notes_on_the_results": {"notes": ["Through its 3 Te, Sb2 shares edges with 3 Sb, and corners with 9 Sb (Sb–Te–Sb 88 to 180°).", "No moments survive from a start with parallel spins."], "on_the_method": {"known_error": "On compounds with a large volume per atom in our tests, it missed measured formation enthalpies by 0.06 eV per atom and volumes by 1.7% on average. Its competing phases and elements may have used any of our builds. Put on one zero, their energies agreed within 0.13 meV per atom in nine of ten, but about one magnetic run in fifty ended in another state."}}, "run_times": {"relaxation_and_ground_state": ["The learned potential PET-MAD, first guess at the structure, which DFT may not use (4 atoms): 8 s on 4 vCPUs (Intel Xeon).", "r²SCAN+rVV10 single point, 3 runs (4 atoms): from 5 s (256 k-points, light settings) to 7 s (256 k-points, spin-polarised, light settings) on 4 vCPUs (AMD EPYC), summing to 19 s.", "r²SCAN+rVV10 relaxation (4 atoms, 392 k-points, 6 steps): 14 s on 4 vCPUs (AMD EPYC).", "r²SCAN+rVV10 relaxation (4 atoms, 2,048 k-points, 8 steps): 17 s on 16 vCPUs (AMD EPYC).", "r²SCAN+rVV10 single point with band energies (4 atoms, 392 k-points, bands at 180 k-points): 8 s on 4 vCPUs (AMD EPYC).", "r²SCAN+rVV10 single point with density of states (4 atoms, 1,323 k-points): 10 s on 16 vCPUs (AMD EPYC).", "r²SCAN+rVV10+SOC single point with density of states (4 atoms, 1,323 k-points): 17 s on 16 vCPUs (AMD EPYC).", "Together these used 15 vCPU-minutes."]}}